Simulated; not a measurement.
{"formula": "NiPt4Al", "space_group": "Cmmm", "property": "electric field gradients and quadrupole couplings", "method": {"name": "r²SCAN", "program": "our DFT code", "known_error": "These runs use our DFT code's usual PAW data, as the ground state did."}, "notes": ["The gradients are for atoms at rest. Vzz is the tensor's principal value of largest size. A coupling is the size of eQVzz/h, for the isotope's tabulated quadrupole moment Q (Stone, IAEA, INDC(NDS)-0833, 2021). A site's number counts its element's sites in the structure's order.", "Spin–orbit coupling is left out, which can move the gradients at and beside Pt. In our tests it moved some heavy elements' by next to nothing, and Bi's in Bi₂Se₃ by over half.", "The gradients are those of the magnetic state, whose order, uneven filling of the orbitals or slight distortion can give a site a gradient or an asymmetry that the structure's symmetry forbids. Where it makes a site's atoms differ, the largest is given. An NQR line leaves out the hyperfine field of that order, which would split it.", "The remaining notes are on the crystal's structure and ground state.", "r²SCAN can give a metal moments that are too large, or that the real one lacks, and can choose the wrong order."], "caution": "Some of these results are doubtful; see the notes after them.", "values": {"sites": {"Ni": {"Vzz_1e21_V_per_m2": -3.52, "asymmetry": 0.47, "isotope": "61Ni", "quadrupole_coupling_size_MHz": 13.8, "highest_NQR_line_MHz": 7.14}, "Pt1": {"Vzz_1e21_V_per_m2": 6.71, "asymmetry": 0.86, "Vzz_axis": "along b"}, "Pt2": {"Vzz_1e21_V_per_m2": 7.96, "asymmetry": 0.5, "Vzz_axis": "along b"}, "Al": {"Vzz_1e21_V_per_m2": -0.91, "asymmetry": 0.26, "isotope": "27Al", "quadrupole_coupling_size_MHz": 3.22, "highest_NQR_line_MHz": 0.954}}}, "structure": {"cell": {"a": 3.903, "b": 11.191, "c": 3.886}, "sites": [["Ni", "2a", 0, 0, 0], ["Pt", "4i", 0, 0.343, 0], ["Pt", "4j", 0, 0.1544, 0.5], ["Al", "2c", 0.5, 0, 0.5]], "relaxed_in": "r²SCAN", "starting_structure": "a guess, made by putting other elements into another crystal's structure, and relaxing or resizing it with learned potentials"}, "ground_state": {"method": "r²SCAN", "program": "our DFT code", "energy_above_hull_meV_per_atom": 0, "magnetic_order": "ferromagnetic"}, "notes_on_the_results": {"notes": ["By Löwdin's projections in our DFT code, Pt1's d orbitals hold 9.02 electrons, and dxy + dx²−y² − (dxz + dyz)/2 − dz² is −0.05, with z along the axis of Vzz; Pt2's d orbitals hold 9.02 electrons, and dxy + dx²−y² − (dxz + dyz)/2 − dz² is −0.05, with z along the axis of Vzz. These counts move charge from anions to cations, so they compare only between sites with like neighbours, and to about 0.03 electron. A positive imbalance makes Vzz more positive, but uneven p orbitals, which aren't counted, often outweigh it.", "The gradient at Pt1 and Pt2 is what is left of large parts that cancel.", "The gradient at Ni is less sure than the known error says. In our repeats of gradients over 0.3 × 10²¹ V/m² that passed our other checks, our DFT code's and VASP's sizes differed by over a quarter at 17 of 48 sites of Ni, against 4% of the sites of most other elements.", "At Ni and Al, a coarser mesh of k-points may change the gradient by up to a quarter, or by 0.04 × 10²¹ V/m² where it is small.", "We haven't compared a gradient at Pt1 and Pt2 with measurement, so the known error doesn't cover it.", "Where the asymmetry is near 1, Vzz's sign and axis say little."]}, "run_times": {"this_property": ["Our DFT code, r²SCAN single point with electric field gradients (6 atoms, 4,500 k-points, spin-polarised): 47 s on 16 vCPUs (Intel Xeon).", "Our DFT code, r²SCAN single point with electric field gradients on a coarser k-mesh as a check (6 atoms, 2,048 k-points, spin-polarised): 88 s on 4 vCPUs (Intel Xeon).", "Our DFT code, r²SCAN single point (6 atoms, 1,280 k-points, spin-polarised): 32 s on 16 vCPUs (AMD EPYC).", "Together these used 27 vCPU-minutes."]}}